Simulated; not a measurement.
{"formula": "DyRh3Si2", "space_group": "P6/mmm", "property": "Seebeck coefficient against doping and temperature", "of": {"carriers": "electrons"}, "method": {"name": "Boltzmann equation at a constant relaxation time, on r²SCAN's bands with spin–orbit coupling", "program": "VASP 6.6.1 and BoltzTraP2 26.3.1", "known_error": "In our tests on six undoped semimetals at 300 K, it had the wrong sign in four, and missed the measured coefficients by 9 to 177 μV/K. In later tests with our DFT code on ScAs and WSi₂, whose bands overlap by over 1 eV, it had the right signs, and missed their small coefficients by up to 7 μV/K. Our only test on a doped crystal whose bands overlap by over 0.1 eV in r²SCAN was Cu₃SbSe₄, which is really a semiconductor, and there it missed measured coefficients by up to 340 μV/K."}, "notes": ["The bands are VASP's, with its own PAW files, since our DFT code can't give spin–orbit coupling with the PAW files that we made to hold 4f in the core. So their gap without the coupling can differ from the ground state's.", "Each mass is that of one parabolic band with as many electrons and the same conductivity or Seebeck coefficient. Those are of the electrons alone, and count the undoped crystal's own among them.", "The values without an axis are for grains of all orientations side by side.", "While one sign of carrier conducts, the coefficient depends on how the relaxation time changes with energy, and not on its length. The second set of values has scattering in proportion to the density of states, which in doped crystals missed measurements by more, nearly always falling short, and sometimes had the wrong sign. Among undoped semimetals it had the measured sign in CoSi, NbP, NbAs, TaAs and ScAs, but on r²SCAN's bands not in Fe₂VAl.", "Doping only moves the Fermi level in the static crystal's bands, which is crude at 10²¹ per cm³. Phonon drag and polarons are left out, and whether the crystal can be so doped or so heated isn't calculated.", "The remaining notes are on the crystal's structure and ground state.", "A real form can lie above another if it is made at high pressure or temperature. DFT can also misrank two forms, as r²SCAN puts rutile above anatase, and hcp Co above bcc.", "Dy is calculated as trivalent, with its 4f electrons held in the core, so their moment and levels are left out. Its PAW file is pslibrary's, regenerated with an added f projector that was set by agreement with VASP."], "caution": "Some of these results are doubtful; see the notes after them.", "structure": {"cell": {"a": 5.486, "c": 3.638}, "sites": [["Dy", "1a", 0, 0, 0], ["Rh", "3g", 0.5, 0, 0.5], ["Si", "2c", "1/3", "2/3", 0]], "relaxed_in": "r²SCAN", "starting_structure": "a calculated one from the Materials Project"}, "values": {"net_doping_per_cm3": [1e+18, 1e+19, 1e+20, 1e+21], "seebeck_coefficient_microvolt_per_K": {"300 K": [-3, -3, -3, -5], "600 K": [-5, -5, -5, -7], "900 K": [-6, -6, -6, -8]}, "seebeck_coefficient_with_scattering_by_density_of_states_microvolt_per_K": {"300 K": [-2, -2, -2, 2], "600 K": [-4, -4, -4, 0], "900 K": [-8, -8, -8, -4]}, "seebeck_coefficient_by_axis_microvolt_per_K": {"a": {"300 K": [-5, -5, -5, -7], "600 K": [-11, -11, -11, -14], "900 K": [-18, -18, -18, -20]}, "c": {"300 K": [-2, -2, -3, -4], "600 K": [-3, -3, -3, -6], "900 K": [-3, -3, -3, -5]}}, "conductivity_over_relaxation_time_1e18_per_ohm_m_s": {"300 K": [530, 530, 530, 550], "600 K": [540, 540, 540, 550], "900 K": [550, 550, 550, 560]}, "conductivity_over_relaxation_time_by_axis_1e18_per_ohm_m_s": {"a": {"300 K": [170, 170, 170, 180], "600 K": [170, 170, 170, 180], "900 K": [170, 170, 170, 180]}, "c": {"300 K": [1300, 1300, 1300, 1300], "600 K": [1300, 1300, 1300, 1300], "900 K": [1300, 1300, 1300, 1300]}}, "undoped_seebeck_coefficient_microvolt_per_K": {"300 K": -3, "600 K": -5, "900 K": -6}, "undoped_seebeck_coefficient_with_scattering_by_density_of_states_microvolt_per_K": {"300 K": -2, "600 K": -4, "900 K": -8}, "undoped_seebeck_coefficient_by_axis_microvolt_per_K": {"a": {"300 K": -5, "600 K": -11, "900 K": -18}, "c": {"300 K": -2, "600 K": -3, "900 K": -3}}, "undoped_conductivity_over_relaxation_time_1e18_per_ohm_m_s": {"300 K": 530, "600 K": 540, "900 K": 550}, "undoped_conductivity_over_relaxation_time_by_axis_1e18_per_ohm_m_s": {"a": {"300 K": 170, "600 K": 170, "900 K": 170}, "c": {"300 K": 1300, "600 K": 1300, "900 K": 1300}}, "undoped_carriers_of_each_sign_per_cm3": {"300 K": 8.1e+21, "600 K": 8.1e+21, "900 K": 8.2e+21}, "fermi_level_above_the_conduction_band_bottom_eV": {"300 K": [1.18, 1.18, 1.18, 1.25], "600 K": [1.18, 1.18, 1.18, 1.24], "900 K": [1.18, 1.18, 1.18, 1.24]}, "conductivity_mass_in_electron_masses": {"300 K": [0.79, 0.79, 0.79, 0.78], "600 K": [0.79, 0.79, 0.79, 0.78], "900 K": [0.79, 0.79, 0.79, 0.79]}, "seebeck_mass_in_electron_masses": {"300 K": [1.4, 1.5, 1.5, 1.4], "600 K": [1.4, 1.4, 1.4, 1.4], "900 K": [1.3, 1.3, 1.3, 1.3]}, "highest_power_factor_over_relaxation_time_1e10_W_per_m_K2_s": {"300 K": 1.3, "600 K": 3.0, "900 K": 3.9}, "doping_at_that_power_factor_per_cm3": {"300 K": 1e+21, "600 K": 1e+21, "900 K": 1e+21}, "seebeck_coefficient_at_that_power_factor_microvolt_per_K": {"300 K": -5, "600 K": -7, "900 K": -8}, "overlap_of_these_bands_eV": 2.43}, "ground_state": {"method": "r²SCAN", "program": "our DFT code", "energy_above_hull_meV_per_atom": 52, "magnetic_order_without_4f_moments": "none"}, "notes_on_the_results": {"notes": ["The undoped crystal's own electrons and holes change the coefficient by 10 μV/K or more up to 10²¹ per cm³ at 300 K, up to 10²¹ at 600 K and up to 10²¹ at 900 K, and the second set's often at heavier doping and lower temperature too. Those values hang on the overlap, and on giving electrons and holes the same relaxation time.", "The bands have an overlap of 2.43 eV, against an overlap of 2.32 eV without spin–orbit coupling. A narrow gap or an overlap can change much with the method, and these results with it. The 4f electrons of Dy are held in the core. That leaves out their moments, which would scatter the carriers, and their levels, which may lie in the gap and trap them.", "Within 0.3 eV of their bottom, the conduction bands have minima at a point near k = (0.36, 0, 0.5) (6 valleys). Here k is in the reciprocal axes of the conventional cell. Valleys with a barrier of under 15 meV between them count as one.", "BoltzTraP2 interpolated the bands from 784 k-points that symmetry leaves distinct, and misses further points in and around the overlap by about 10 meV.", "If the real crystal has a gap, even HSE06 may leave it too narrow or closed, since the structure was relaxed without one, which can move the bonds that set it.", "The undoped values hang on the overlap, and the coefficient above all on the assumption that electrons and holes have the same relaxation time.", "The highest power factor is sought among the dopings of 10¹⁷ to 10²¹ per cm³ that give the coefficient the carriers' own sign, and leave the Fermi level within 0.5 eV of the overlap. At 300, 600 and 900 K it is still rising at one of those limits. At 300, 600 and 900 K its coefficient is under 100 μV/K in size, so the carriers' own conduction of heat would leave a poor thermoelectric.", "The remaining notes are on the crystal's structure and ground state.", "The crystal lies 52 meV per atom above another structure of this formula, one built by analogy with a form of YRh₃Si₂, in space group Imma."]}, "run_times": {"this_property": ["VASP, r²SCAN single point, 2 runs (6 atoms): 32 s (80 k-points, light settings) and 92 s (539 k-points) on 4 vCPUs (AMD EPYC).", "VASP, r²SCAN single point with band energies (6 atoms, 539 k-points, bands at 130 k-points): 4.9 min on 4 vCPUs (AMD EPYC).", "VASP, r²SCAN+SOC single point with band energies, 4 runs (6 atoms, 704 k-points): from 13 min (bands at 48 k-points) to 21 min (bands at 266 k-points) on 16 vCPUs (AMD EPYC), summing to 71 min.", "BoltzTraP2, band interpolation and Boltzmann transport (6 atoms, 12 bands, 784 irreducible k-points): 47 s on 4 vCPUs (Intel Xeon).", "BoltzTraP2, band interpolation and search for valleys (6 atoms, 12 bands, 784 irreducible k-points): 33 s on 4 vCPUs (Intel Xeon).", "Together these used 20 vCPU-hours."]}}